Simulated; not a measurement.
{"formula": "KNaI2", "space_group": "R-3m", "property": "band gap", "method": {"name": "HSE06, without phonons or spin–orbit coupling, but for the values that name the coupling", "program": "dft"}, "notes": ["The change that spin–orbit coupling makes to the gap is from HSE06 made self-consistent with it."], "structure": {"cell": {"a": 4.712, "c": 23.468}, "sites": [["K", "3a", 0, 0, 0], ["Na", "3b", 0, 0, 0.5], ["I", "6c", 0, 0, 0.2419]], "relaxed_in": "r²SCAN+rVV10", "starting_structure": "a calculated one from the Alexandria database"}, "values": {"band_gap_eV": 4.85, "gap_type": "direct", "valence_top_at": "Γ", "conduction_bottom_at": "Γ", "least_direct_gap_eV": 4.85, "band_gap_with_spin_orbit_eV": 4.5, "least_direct_gap_with_spin_orbit_eV": 4.5}, "ground_state": {"method": "r²SCAN+rVV10", "program": "dft", "energy_above_hull_meV_per_atom": 9, "band_gap_eV": 4.46, "band_gap_with_spin_orbit_eV": 4.13, "magnetic_order": "none"}, "notes_on_the_results": {"on_the_method": {"known_error": "In our tests on ten ionic halides to which it gave 4 to 6 eV, HSE06 was 1.1 to 2.6 eV narrower than the measured band gap."}}, "run_times": {"this_property": ["HSE06 single point, 2 runs (4 atoms): 3 s (32 k-points) and 8 s (36 k-points) on 16 vCPUs.", "HSE06+SOC single point (4 atoms, 36 k-points): 16 s on 16 vCPUs (Intel Xeon).", "Together these used 7.2 vCPU-minutes."]}}